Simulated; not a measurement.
{"formula": "V12PtGe3", "space_group": "Pmmm", "property": "orbital make-up of the electronic states", "method": {"name": "r²SCAN, with Löwdin's projections of the states", "program": "our DFT code", "known_error": "In our tests on 61 crystals, our DFT code and VASP agreed within 0.05 eV on a centre and 1 point on a share nine times in ten, but another choice of orbitals often changes a share by 10 to 60% of itself, and typically moves a centre by 0.1 eV, or by 0.3 for an early metal's d and 0.7 for a metal's p."}, "notes": ["Our DFT code projects the states on free atoms' orbitals, made orthogonal by Löwdin's method, and our own script averages over energy, so counts and shares are approximate.", "A shell's centre is the mean energy of the middle 80% of its filled states, over all its element's atoms, and its marks are the means around their 10% and 90% points. Its count includes its share of the bonds, so a formally empty shell has one too.", "Energies are from the Fermi level, and states are counted down to −12 eV, or −17 for V 3d, Ge 4s and Ge 4p. A shell may have gaps between its marks, so its centre is a mean and needn't be a level. Weight in a distant band can pull a mark far out, and the centre too.", "Densities of states are of both spins, and are converged to about 5%, except beside narrow peaks and in dips. Those at the Fermi level are averaged over about 0.1 eV, so beside a steep edge they take in its tail.", "The rest of the states lies in shells that aren't named, such as most elements' outer s, or in no orbital, as between the atoms. Most metals' empty p shells aren't projected on, so their neighbours' counts and shares take in part of that weight.", "These states are calculated without spin–orbit coupling, which would split Pt 5d."], "caution": "The crystal's structure or ground state is in some doubt; see the notes after the results.", "values": {"filled_shells": {"V 3d": {"electrons_per_atom": 4.0, "centre_eV": -1.61, "lower_mark_eV": -4.2, "upper_mark_eV": -0.3}, "Pt 5d": {"electrons_per_atom": 8.7, "centre_eV": -5.0, "lower_mark_eV": -5.5, "upper_mark_eV": -3.2}, "Ge 4s": {"electrons_per_atom": 1.3, "centre_eV": -9.71, "lower_mark_eV": -10.4, "upper_mark_eV": -6.9}, "Ge 4p": {"electrons_per_atom": 3.3, "centre_eV": -3.72, "lower_mark_eV": -5.4, "upper_mark_eV": -1.6}}, "states_at_the_fermi_level_per_eV_per_atom": 1.03, "mean_states_per_eV_per_atom_in_ranges_from_the_fermi_level": {"−1.5 to 0 eV": 1.12, "−0.3 to 0 eV": 1.16, "0 to 0.3 eV": 0.94, "0 to 1.5 eV": 0.76}, "shares_at_the_fermi_level_percent": {"V 3d": 86, "Ge 4p": 3, "Pt 5d": 1, "the rest": 10}, "states_at_the_fermi_level_per_eV_per_atom_of_its_element": {"V 3d": 1.17, "Pt 5d": 0.23, "Ge 4s": 0.016, "Ge 4p": 0.15}}, "structure": {"cell": {"a": 4.746, "b": 4.744, "c": 9.503}, "sites": [["V", "2m", 0, 0.2503, 0], ["V", "2n", 0, 0.2489, 0.5], ["V", "2s", 0.5, 0, 0.12], ["V", "2s", 0.5, 0, 0.3697], ["V", "4x", 0.2496, 0.5, 0.2524], ["Pt", "1f", 0.5, 0.5, 0], ["Ge", "1h", 0.5, 0.5, 0.5], ["Ge", "2q", 0, 0, 0.2518]], "relaxed_in": "r²SCAN", "starting_structure": "a calculated one from the Alexandria database"}, "ground_state": {"method": "r²SCAN", "program": "our DFT code", "energy_above_hull_meV_per_atom": 1, "magnetic_order": "antiferromagnetic", "kind_of_order_is_decided_in_this_method": false}, "notes_on_the_results": {"notes": ["Within 1.5 eV of the Fermi level the density of states, per eV and atom and averaged over about 0.1 eV, is highest (1.37) at the lower end of that range. Within 1.5 eV of the Fermi level it is lowest (0.49) at +0.65 eV.", "The remaining notes are on the crystal's structure and ground state.", "The magnetic order is undecided, since the lowest states are too close to rank with confidence. DFT often gives a metal weak moments that the real one lacks, so this one's may not be real."]}, "run_times": {"this_property": ["Our DFT code, r²SCAN single point with density of states (16 atoms, 256 k-points, 1,372-point k-mesh for the density of states, spin-polarised): 7.0 min on 16 vCPUs (AMD EPYC)."]}}